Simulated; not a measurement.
{"formula": "DyAg2In", "space_group": "Fm-3m", "property": "electron–phonon coupling and superconductivity", "method": {"name": "Harmonic phonons and their coupling to the electrons by linear response in r²SCAN, without spin–orbit coupling, and then the isotropic Eliashberg equations, with an assumed μ* of 0.13, the conventional value (arXiv:cond-mat/9604124), which we take at the phonons' root mean square energy", "program": "our DFT code", "known_error": "In our tests on 39 superconductors it gave 0.3 to 5.5 times the measured transition temperature, and typically 1.3 times, on 20 its λ was typically 1.5 times the value inferred from experiment, and a few metals that hardly superconduct, or don't, got transitions of up to 12 K, but no crystal in those tests has 4f moments."}, "notes": ["The mesh of phonons stands for a supercell 12 Å wide. The electrons' smearing of 0.4 eV, with which the phonons were calculated, can hide a weak charge-density wave. For the sums over the Fermi surface, the phonons and their coupling were interpolated onto a much denser mesh.", "The 4f moments of Dy, which would break the pairs and could remove any transition, are left out.", "A transition temperature of zero means that none was found down to 0.1 K.", "Our own script gets the gap at 0 K, which is Δ and not 2Δ, from the isotropic transition by Mitrović's fit, the coherence length from that gap, and the penetration depth from λ and the plasma energy, as means over directions for a crystal without defects.", "The remaining notes are on the crystal's structure and ground state.", "Dy is calculated as trivalent, with its 4f electrons held in the core, so their moment and levels are left out. Its PAW file is pslibrary's, regenerated with an added f projector that was set by agreement with VASP."], "caution": "Some of these results are doubtful; see the notes after them.", "values": {"electron_phonon_coupling_lambda": 0.39, "lambda_by_the_element_that_moves": {"Dy": 0.11, "Ag": 0.21, "In": 0.07}, "three_lowest_branches_share_of_lambda_percent": 56, "most_strongly_coupled_share_of_the_zone_that_gives_half_of_lambda_percent": 36, "superconducting_temperature_without_4f_moments_K": 0.12, "superconducting_temperature_at_other_mu_star_without_4f_moments_K": {"0.10": 0.29, "0.16": 0}, "superconducting_temperature_anisotropic_without_4f_moments_K": 0.13, "superconducting_temperature_by_mcmillans_formula_without_4f_moments_K": 0.14, "superconducting_temperature_by_allen_and_dynes_formula_without_4f_moments_K": 0.14, "superconducting_gap_without_4f_moments_meV": 0.018, "london_penetration_depth_without_4f_moments_nm": 47, "coherence_length_without_4f_moments_nm": 6400, "sommerfeld_coefficient_with_phonon_enhancement_mJ_per_K2_per_mol_of_formula_units": 4.6, "states_of_both_spins_at_fermi_level_per_eV_per_atom": 0.35, "plasma_energy_eV": 4.9, "root_mean_square_fermi_speed_1e6_m_per_s": 0.75, "coupling_weighted_logarithmic_mean_phonon_energy_meV": 7.6, "coupling_weighted_root_mean_square_phonon_energy_meV": 9.9, "lambda_times_mean_square_phonon_energy_meV2": 39, "phonon_energy_below_which_half_of_lambda_lies_meV": 7.1, "highest_phonon_energy_meV": 18}, "structure": {"cell": {"a": 6.93}, "sites": [["Dy", "4a", 0, 0, 0], ["Ag", "8c", 0.25, 0.25, 0.25], ["In", "4b", 0.5, 0.5, 0.5]], "relaxed_in": "r²SCAN", "starting_structure": "a measured one from the Crystallography Open Database"}, "ground_state": {"method": "r²SCAN", "program": "our DFT code", "energy_above_hull_meV_per_atom": 0, "magnetic_order_without_4f_moments": "none"}, "notes_on_the_results": {"notes": ["The density of states is averaged over much less than 0.1 eV, and a mean over that range differs from it.", "The anisotropic transition temperature is from equations that let the gap vary over the Fermi surface, and follow the density of states away from the Fermi level. At a quarter of that temperature, the middle 90% of the states at the Fermi level have gaps of 0.015 to 0.021 meV, a spread of 32% of their mean. With a transition under 1 K, that spread is unsure, and isn't among the values.", "With an eighth of the points on the mesh for the Fermi surface, λ comes out within 1%, and the transition within 0.1 K. The full mesh's density of states is within 3% of the converged one. The phonons' own mesh wasn't refined. At q = (0.5, 0.5, 0.5) in the reciprocal axes of the cell that is given, where a distortion would double the primitive cell, the phonons are merely interpolated, so an instability there could be missed."]}, "run_times": {"this_property": ["Our DFT code, r²SCAN single point (4 atoms, 5×5×5 k-mesh): 6 s on 4 vCPUs (Intel Xeon).", "Our DFT code, r²SCAN relaxation, 2 runs (4 atoms): 9 s (432 k-points, 4 steps) and 13 s (14×14×14 k-mesh, 3 steps) on 4 vCPUs (Intel Xeon).", "Our DFT code, r²SCAN DFPT electron–phonon coupling with its ground state, Boltzmann resistivity and Eliashberg equations (4 atoms, 432 k-points, 16-point q-mesh, 8,192-point fine k- and q-mesh): 4.9 min on 16 vCPUs (AMD EPYC).", "Together these used 81 vCPU-minutes."]}}